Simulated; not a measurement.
{"formula": "BaAgCdCl6", "space_group": "C2", "property": "Bader charges", "method": {"name": "r²SCAN+rVV10, with Bader's analysis of the density", "program": "our DFT code", "known_error": "In our tests on over 100 crystals, our DFT code's and VASP's mean charges of an element differed by 0.01 e in the median, and by about 0.3 e at most, in perchlorates, where our DFT code's match a calculation with all the electrons."}, "notes": ["Sites are numbered by element in the order of the structure's list, and are given only where an element's atoms differ by 0.05 e or more.", "A Bader charge is not an oxidation state: in a salt it's usually smaller, and in an alloy it also counts how the atoms share the space.", "Our own script averages the atoms' charges, and gives any maximum of the density on a bond between two like atoms of a non-metal or metalloid to those atoms.", "The remaining notes are on the crystal's structure and ground state.", "Without a U, the gap in r²SCAN+rVV10 of a compound with moments on an open d shell can be several times too narrow.", "r²SCAN+rVV10 can choose the wrong magnetic order, or give one to a crystal that really has none."], "caution": "The crystal's structure or ground state is in some doubt; see the notes after the results.", "values": {"mean_charges_e": {"Ag": 0.87, "Ba": 1.65, "Cd": 1.23, "Cl": -0.62}, "charges_of_unlike_sites_e": {"Cl1": -0.58, "Cl2": -0.7, "Cl3": -0.6}, "mean_basin_volumes_Å3": {"Ag": 16.8, "Ba": 28.2, "Cd": 15.9, "Cl": 32.2}}, "structure": {"cell": {"a": 7.073, "b": 11.049, "c": 6.62, "beta": 94.91}, "sites": [["Ag", "2a", 0, 0, 0], ["Ba", "2b", 0, 0.6789, 0.5], ["Cd", "2a", 0, 0.3493, 0], ["Cl", "4c", 0.1246, 0.1623, 0.2292], ["Cl", "4c", 0.1846, 0.4819, 0.26], ["Cl", "4c", 0.1869, 0.8468, 0.2015]], "relaxed_in": "r²SCAN+rVV10", "starting_structure": "a calculated one from the Alexandria database"}, "ground_state": {"method": "r²SCAN+rVV10", "program": "our DFT code", "energy_above_hull_meV_per_atom": 66, "magnetic_order": "antiferromagnetic", "kind_of_order_is_decided_in_this_method": false}, "notes_on_the_results": {"notes": ["The remaining notes are on the crystal's structure and ground state.", "The magnetic order is undecided, since the lowest states are too close to rank with confidence.", "The gap depends on the order: in r²SCAN+rVV10 and on the same k-points, another state, with a net moment of 1.0 μB per formula unit, has a gap that is 0.09 eV narrower."]}, "run_times": {"this_property": ["Our DFT code, r²SCAN+rVV10 single point with Bader charges (18 atoms, 96 k-points, spin-polarised): 60 s on 16 vCPUs (Intel Xeon)."]}}